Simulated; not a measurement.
{"formula": "SmBi3S6", "space_group": "P2_1/m", "property": "band gap", "method": {"name": "HSE06, without phonons or spin–orbit coupling, but for the values that name the coupling", "program": "Our DFT code (and our DFT code for the ground state's spin–orbit coupling)", "known_error": "In our tests on 56 compounds of Tl, Pb or Bi, HSE06 without spin–orbit coupling missed the measured gap by 0.5 eV on average, and was usually too wide."}, "notes": ["Real 4f levels can lie within the gap, and absorb light below it.", "In our tests on 16 gaps under 4 eV, HSE06 with the coupling was 0.2 eV narrower than measured on average, and it can be 1 eV narrower in an ionic crystal.", "Coordinates of k are in the reciprocal axes of the conventional cell.", "The remaining notes are on the crystal's structure and ground state.", "Sm is calculated as trivalent, with its 4f electrons held in the core, so their moment and levels are left out. Its PAW file is pslibrary's, regenerated with an added f projector that was set by agreement with VASP.", "Sm's empty 4f level may really lie below the conduction band, and narrow the gap."], "structure": {"cell": {"a": 11.587, "b": 3.968, "c": 11.449, "beta": 105.51}, "sites": [["Sm", "2e", 0.1872, 0.25, 0.0389], ["Bi", "2e", 0.3339, 0.25, 0.4281], ["Bi", "2e", 0.5905, 0.25, 0.1548], ["Bi", "2e", 0.985, 0.25, 0.6922], ["S", "2e", 0.1172, 0.25, 0.4688], ["S", "2e", 0.2533, 0.25, 0.806], ["S", "2e", 0.5908, 0.25, 0.4131], ["S", "2e", 0.6162, 0.25, 0.9311], ["S", "2e", 0.7865, 0.25, 0.7648], ["S", "2e", 0.9612, 0.25, 0.1078]], "relaxed_in": "r²SCAN+rVV10", "starting_structure": "a calculated one from the Open Quantum Materials Database"}, "values": {"band_gap_eV": 1.87, "gap_type": "indirect", "valence_top_at": "zone-boundary point k = (0, 0, 0.5)", "conduction_bottom_at": "zone-boundary point k = (0.5, 0, 0)", "least_direct_gap_eV": 2.0, "least_direct_gap_at": "zone-boundary point k = (0, 0, 0.5)", "band_gap_with_spin_orbit_eV": 1.29, "least_direct_gap_with_spin_orbit_eV": 1.47}, "ground_state": {"method": "r²SCAN+rVV10", "program": "Our DFT code, and our DFT code for spin–orbit coupling", "energy_above_hull_meV_per_atom": 7, "band_gap_eV": 1.49, "band_gap_with_spin_orbit_eV": 0.92, "magnetic_order_without_4f_moments": "none"}, "notes_on_the_results": {"notes": ["The gap with spin–orbit coupling is HSE06's, less the 0.58 eV that the coupling takes from the gap in r²SCAN+rVV10 on this structure. That is only an estimate. The least direct gap with it is estimated in the same way. HSE06 itself wasn't run with the coupling, which the build that ran it can't add with 4f electrons in the core.", "The remaining notes are on the crystal's structure and ground state.", "The earlier builds can't add it with PAW files that hold 4f electrons in the core. The two runs' gaps are 0.92 eV with the coupling and 1.50 eV without it, and the gap that is given adds that change to the ground state's own."]}, "run_times": {"this_property": ["Our DFT code, HSE06 single point with band energies (20 atoms, 36 k-points, bands at 4 k-points): 19 min on 32 vCPUs (AMD EPYC)."]}}